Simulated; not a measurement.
{"formula": "Mg4PdGa", "space_group": "I422", "property": "Bader charges", "method": {"name": "r²SCAN, with Bader's analysis of the density", "program": "our DFT code", "known_error": "In our tests on over 100 crystals, our DFT code's and VASP's mean charges of an element differed by 0.01 e in the median, and by about 0.3 e at most, in perchlorates, where our DFT code's match a calculation with all the electrons."}, "notes": ["A Bader charge is not an oxidation state: in a salt it's usually smaller, and in an alloy it also counts how the atoms share the space.", "Our own script averages the atoms' charges, and gives any maximum of the density on a bond between two like atoms of a non-metal or metalloid to those atoms.", "Electrons between the atoms, as in an electride, count as an atom's unless the density has a maximum there."], "structure": {"cell": {"a": 6.649, "c": 5.2}, "sites": [["Mg", "8j", 0.163, 0.663, 0.25], ["Pd", "2a", 0, 0, 0], ["Ga", "2b", 0, 0, 0.5]], "relaxed_in": "r²SCAN", "starting_structure": "a calculated one from the Alexandria database"}, "values": {"mean_charges_e": {"Mg": 1.23, "Pd": -2.8, "Ga": -2.11}, "mean_basin_volumes_Å3": {"Mg": 10.2, "Pd": 39.1, "Ga": 35.0}}, "ground_state": {"method": "r²SCAN", "program": "our DFT code", "energy_above_hull_meV_per_atom": 0, "magnetic_order": "none"}, "run_times": {"this_property": ["Our DFT code, r²SCAN single point with Bader charges (6 atoms, 768 k-points): 20 s on 4 vCPUs (AMD EPYC)."]}}